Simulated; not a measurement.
{"material": "AlN with Ca on 8.33% of the cation sites and Zr on 8.33% of the cation sites, as a (0001) film at +3% biaxial strain", "series": ["AlN with 4 X on cation sites and 4 Zr on cation sites, in a cell of 48 formula units, as a film at +3% strain: the element X changes", "AlN with 4 Ca on cation sites and 4 X on cation sites, in a cell of 48 formula units, as a film at +3% strain: the element X changes", "AlN with 4 Ca on cation sites and 4 Zr on cation sites, in a cell of 48 formula units, as a film: the strain changes", "AlN with n Ca on cation sites and n Zr on cation sites, in a cell of 48 formula units, as a film at +3% strain: the number n changes"], "method": "Plane-wave PAW DFT in our DFT code, with static nuclei, in a neutral periodic cell of 48 formula units, Al40Ca4Zr4N48. Structures were searched with the learned potential PET-MAD, which also proposed the steps, and relaxed on r²SCAN+rVV10's forces at the k-point (¼, ¼, ¼). Values in r²SCAN, PBEsol and LDA are each relaxed again in that functional, on its own lattice, and HSE06's are single points on the r²SCAN+rVV10 structures. Energies, gaps and charges are taken on four k-points that include Γ, after a search for lower electronic states, which also tries spin in the main method, and in the others if the gap is narrow. A gap is between the last filled and the first empty level there, a defect's included. The smooth cutoff is centred at 570 eV, or 510 eV in HSE06. The film is a bulk cell with no surfaces, whose plane is held at this strain from the same composition's stress-free wurtzite phase (positive is tensile). Its height is free. The cations are in one fixed quasi-random arrangement. Coordinations are Hoppe's effective ones, with their weighted bond lengths. The layered structure is the wurtzite's own cell, relaxed with each column's mean buckling held at zero, so it needn't be a minimum. Two cells' levels are lined up by the mean electrostatic potential at their N atoms. There is no vibrational, surface or interface energy.", "known_errors": ["The checks against measurements give mean differences, for r²SCAN+rVV10 unless another method is named. Our marks were set beforehand. A value's is in brackets, and changes between compositions or stresses have to be within 50% of their size, with 80% going the right way.", "The lattice constant a, against AlScN and GaScN films: 0.8% off on 13 values (mark 1%); the changes are 31% off; 9 of 9 go the right way. This met our marks.", "The ratio c/a, against AlScN, AlBN, GaScN and ZnMgO films: 0.9% off on 20 values (mark 1.5%); the changes are 33% off; 12 of 12 go the right way. This met our marks.", "The HSE06 gap, against AlScN, AlBN, AlYN and ZnMgO films: 12% off on 13 values (mark 10%); the changes are 39% off; 7 of 8 go the right way. This missed our marks.", "The dopant's share past which rock salt is lower than wurtzite, against where it first appears in films: 33% off on 4 values (mark 25%). This missed our marks. It's 49% against 35 to 40% in AlScN, 37% against 58% in ZnMgO, and 19% against 30% in AlCrN.", "Other dopants weren't checked, nor the effects of vacancies or strain.", "VASP's r²SCAN+rVV10 differs by 1% on 7 energies (of 339 meV per formula unit on average).", "In undoped crystals, on 33 energies (of 350 meV per formula unit on average), the differences from the RPA are 3% for r²SCAN+rVV10, 5% for r²SCAN, 9% for PBEsol, 6% for LDA and 4% for HSE06.", "A doped cell's stress-free phases are searched twice, the second time harder. So a lower form may remain.", "Another quasi-random arrangement of the dopants changed 36 energies between phases by 5% on average, and 27 meV per formula unit at most."], "energy_over_the_wurtzite_phase_meV_per_formula_unit": {"layered hexagonal (held flat)": {"r²SCAN+rVV10": 181.4, "r²SCAN": 189.7, "PBEsol": 144.1, "LDA": 140.8, "HSE06": 179.2, "methods_agree_on_the_sign": "yes"}}, "lowest_of_these": {"r²SCAN+rVV10": "wurtzite", "r²SCAN": "wurtzite", "PBEsol": "wurtzite", "LDA": "wurtzite", "HSE06": "wurtzite"}, "changes": {"from": "AlN with Ca on 8.33% of the cation sites and Zr on 8.33% of the cation sites, as a (0001) film at 0% biaxial strain", "the layered hexagonal (held flat) phase's energy over the wurtzite phase's, in meV per formula unit": {"r²SCAN+rVV10": -181.1, "r²SCAN": -178.0, "PBEsol": -175.5, "LDA": -182.2, "HSE06": -178.3, "methods_agree_on_the_sign": "yes"}, "the wurtzite phase's gap, in eV": {"r²SCAN+rVV10": -0.04, "r²SCAN": -0.05, "PBEsol": -0.05, "LDA": -0.06, "HSE06": -0.05, "methods_agree_on_the_sign": "yes"}, "the wurtzite phase's last filled and first empty levels, in eV": {"HSE06": [0.09, 0.04]}}, "phases": {"wurtzite": {"search": "PET-MAD relaxed 17 starts, of which 17 kept this phase, and r²SCAN+rVV10 refined 1.", "r²SCAN+rVV10": {"a_A": 3.303, "c_A": 4.916, "c_over_a": 1.488, "mean_u": 0.3983, "least_and_most_buckling_of_a_column_A": [0.16, 0.6], "volume_per_cation_site_A3": 23.22, "by_element": {"Al": {"coordination": 3.9, "bond_A": 1.926, "bader_charge_e": 2.49}, "Ca": {"coordination": 4.2, "bond_A": 2.293, "bader_charge_e": 1.45}, "Zr": {"coordination": 4.1, "bond_A": 2.096, "bader_charge_e": 2.31}, "N": {"coordination": 3.7, "bond_A": 1.944, "bader_charge_e": -2.39}}, "mean_stress_in_the_plane_GPa": 9.9}, "r²SCAN": {"a_A": 3.307, "c_A": 4.928}, "PBEsol": {"a_A": 3.31, "c_A": 4.901}, "LDA": {"a_A": 3.284, "c_A": 4.855}, "gap_eV": {"r²SCAN+rVV10": 2.59, "r²SCAN": 2.6, "PBEsol": 2.21, "LDA": 2.18, "HSE06": 3.41}}, "layered hexagonal (held flat)": {"r²SCAN+rVV10": {"a_A": 3.303, "c_A": 4.405, "c_over_a": 1.334, "mean_u": 0.5, "least_and_most_buckling_of_a_column_A": [0.0, 0.0], "volume_per_cation_site_A3": 20.81, "by_element": {"Al": {"coordination": 4.0, "bond_A": 1.911, "bader_charge_e": 2.51}, "Ca": {"coordination": 4.8, "bond_A": 2.203, "bader_charge_e": 1.37}, "Zr": {"coordination": 4.6, "bond_A": 2.081, "bader_charge_e": 2.31}, "N": {"coordination": 3.9, "bond_A": 1.933, "bader_charge_e": -2.4}}, "mean_stress_in_the_plane_GPa": -10.2}, "r²SCAN": {"a_A": 3.307, "c_A": 4.417}, "PBEsol": {"a_A": 3.31, "c_A": 4.395}, "LDA": {"a_A": 3.284, "c_A": 4.351}, "gap_eV": {"r²SCAN+rVV10": 1.93, "r²SCAN": 1.96, "PBEsol": 1.56, "LDA": 1.52, "HSE06": 2.67}, "last_filled_and_first_empty_levels'_shifts_from_the_wurtzite_phase_eV": {"HSE06": [0.71, -0.03]}}}, "r²SCAN+rVV10_structure_of_the_wurtzite_phase": {"cell_A": [[9.908, 0.0, 0.0], [0.0, 11.441, 0.0], [0.0, 0.0, 9.832]], "fractional_positions": {"Al": "0.0014 0.9991 0.0004; 0.1633 0.2463 0.9973; 0.0003 0.1618 0.2507; 0.1589 0.4065 0.2490; 0.9958 0.9987 0.5034; 0.1590 0.2505 0.5027; 0.9973 0.1656 0.7502; 0.1596 0.4079 0.7528; 0.0080 0.5038 0.9949; 0.1580 0.7556 0.0003; 0.0020 0.6718 0.2559; 0.1564 0.9238 0.2510; 0.9947 0.5003 0.5089; 0.1513 0.7588 0.5064; 0.9972 0.6693 0.7510; 0.1595 0.9210 0.7561; 0.3288 0.9975 0.9992; 0.5008 0.2528 0.0051; 0.3299 0.1740 0.2460; 0.5041 0.4033 0.2487; 0.5027 0.2437 0.4978; 0.3322 0.1570 0.7550; 0.3297 0.4913 0.0132; 0.4961 0.7527 0.9968; 0.5072 0.9279 0.2569; 0.5133 0.7566 0.5091; 0.4965 0.9168 0.7527; 0.8323 0.2497 0.9921; 0.6682 0.1588 0.2562; 0.6734 0.9966 0.5067; 0.8343 0.2465 0.5051; 0.6652 0.1662 0.7457; 0.8392 0.4194 0.7565; 0.6626 0.4994 0.9953; 0.8468 0.7525 0.9967; 0.8369 0.9245 0.2570; 0.6781 0.5014 0.5103; 0.8377 0.7526 0.5074; 0.6783 0.6730 0.7548; 0.8427 0.9151 0.7505", "Ca": "0.3311 0.0071 0.4887; 0.5055 0.4038 0.7444; 0.3297 0.6683 0.7471; 0.6687 0.0025 0.9820", "Zr": "0.3263 0.6732 0.2327; 0.3280 0.4888 0.4819; 0.8395 0.4122 0.2378; 0.6716 0.6741 0.2394", "N": "0.9970 0.0042 0.1944; 0.1578 0.2481 0.1903; 0.9970 0.1646 0.4456; 0.1378 0.4095 0.4395; 0.9986 0.0056 0.6962; 0.1618 0.2447 0.6990; 0.9969 0.1659 0.9445; 0.1668 0.4135 0.9497; 0.0145 0.5102 0.1906; 0.1506 0.7614 0.1952; 0.9961 0.6622 0.4483; 0.1380 0.9087 0.4372; 0.0012 0.4993 0.7031; 0.1388 0.7651 0.6951; 0.0037 0.6641 0.9456; 0.1635 0.9180 0.9537; 0.3313 0.0039 0.2059; 0.5056 0.2427 0.1990; 0.3280 0.2061 0.4321; 0.5243 0.4115 0.4498; 0.3259 0.9949 0.7189; 0.4953 0.2145 0.6828; 0.3329 0.1684 0.9528; 0.4946 0.4200 0.9767; 0.3304 0.4828 0.2189; 0.5006 0.7676 0.1933; 0.3329 0.6788 0.4547; 0.5258 0.9079 0.4451; 0.3075 0.4812 0.6796; 0.5282 0.7589 0.6971; 0.3278 0.6601 0.9926; 0.4742 0.9038 0.9429; 0.6723 0.0002 0.2135; 0.8335 0.2367 0.1914; 0.6725 0.1644 0.4497; 0.8351 0.4154 0.4494; 0.6739 0.9990 0.7076; 0.8347 0.2545 0.6976; 0.6641 0.1990 0.9333; 0.8385 0.4207 0.9592; 0.6585 0.4955 0.1934; 0.8492 0.7590 0.1946; 0.6738 0.6643 0.4493; 0.8356 0.9148 0.4521; 0.6945 0.5141 0.7007; 0.8375 0.7512 0.6989; 0.6698 0.6688 0.9603; 0.8621 0.9040 0.9388"}}, "run_times": ["one phase's search with PET-MAD, and its r²SCAN+rVV10 relaxations in our DFT code, 2 runs (96 atoms): 150 to 359 s each on 4 vCPUs (AMD EPYC).", "one phase's r²SCAN+rVV10 relaxations in our DFT code as a clamped film, with starts and steps from PET-MAD (96 atoms): 100 s on 8 vCPUs (AMD EPYC).", "one route's r²SCAN+rVV10 relaxations and elastic bands in our DFT code, with starts and steps from PET-MAD (96 atoms): 662 s on 8 vCPUs (AMD EPYC 9755).", "r²SCAN+rVV10 single points in our DFT code, with a search for lower electronic states and Bader charges (96 atoms): 392 s on 8 vCPUs (AMD EPYC 9755).", "the phases, bands and saddle relaxed again in r²SCAN, in our DFT code, with steps from PET-MAD (96 atoms): 491 s on 8 vCPUs (AMD EPYC 9755).", "r²SCAN single points in our DFT code, with a search for lower electronic states (96 atoms): 231 s on 8 vCPUs (AMD EPYC 9755).", "the phases, bands and saddle relaxed again in PBEsol, in our DFT code, with steps from PET-MAD (96 atoms): 383 s on 8 vCPUs (AMD EPYC 9755).", "PBEsol single points in our DFT code, with a search for lower electronic states (96 atoms): 50 s on 8 vCPUs (AMD EPYC 9755).", "the phases, bands and saddle relaxed again in LDA, in our DFT code, with steps from PET-MAD (96 atoms): 350 s on 8 vCPUs (AMD EPYC 9755).", "LDA single points in our DFT code, with a search for lower electronic states (96 atoms): 44 s on 8 vCPUs (AMD EPYC 9755).", "HSE06 single points in our DFT code, with a search for lower electronic states (96 atoms): 26 s on one H100."]}